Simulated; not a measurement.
{"formula": "Cu2HgSiTe3S", "space_group": "Cm", "property": "quasiparticle band gap", "method": {"name": "G₀W₀ from HSE06 with the DFT code's correction for the incomplete basis, without phonons or spin–orbit coupling, but for the values that name the coupling", "program": "The DFT code, with the basis correction from", "known_error": "In our tests on 40 compounds of Cu, G₀W₀ from HSE06 with the basis correction and the self-energy's diagonal alone missed 27 measured band gaps by 0.2 eV on average (by 5% in the median) and by 0.9 at worst, and was too wide in 20 and too narrow in 7. It lay from 0.15 eV above to 0.96 eV above the 13 measured optical gaps, which excitons can lower, and differed from them by 14% in the median. Spin–orbit coupling was included in 1 of those tests."}, "notes": ["For the gap with spin–orbit coupling, each band edge is moved as the coupling moves it in r²SCAN.", "Coordinates of k are in the reciprocal axes of the conventional cell."], "structure": {"cell": {"a": 8.411, "b": 8.466, "c": 7.002, "beta": 125.91}, "sites": [["Cu", "4b", 0, 0.2233, 0], ["Hg", "2a", 0.5018, 0, 0.4775], ["Si", "2a", 0.0093, 0, 0.455], ["Te", "2a", 0.6353, 0, 0.1895], ["Te", "4b", 0.1296, 0.2261, 0.7465], ["S", "2a", 0.0992, 0, 0.2227]], "relaxed_in": "r²SCAN+rVV10", "starting_structure": "a calculated one from the Open Quantum Materials Database"}, "values": {"band_gap_eV": 1.03, "gap_type": "indirect", "valence_top_at": "Γ", "conduction_bottom_at": "zone-boundary point k = (1, 0, −0.5)", "least_direct_gap_eV": 1.11, "least_direct_gap_at": "Γ", "numerical_error_eV": 0.25, "quasiparticle_weight_at_valence_top": 0.76, "quasiparticle_weight_at_conduction_bottom": 0.79, "gap_between_the_same_states_in_HSE06_eV": 0.79, "gap_between_the_same_states_with_bare_exchange_eV": 6.3, "band_gap_with_spin_orbit_eV": 0.97, "least_direct_gap_with_spin_orbit_eV": 1.05}, "ground_state": {"method": "r²SCAN+rVV10", "program": "dft", "energy_above_hull_meV_per_atom": 45, "band_gap_eV": 0.22, "band_gap_with_spin_orbit_eV": 0.16, "magnetic_order": "none"}, "notes_on_the_results": {"notes": ["On 64 k-points, with the screening and the empty bands cut off at 100 eV, G₀W₀'s gap is an unconverged 0.77 eV between the final edge states. Extrapolating the mesh, from 32 and 64 points, changes that by +0.04 eV. The DFT code's own correction for the incomplete basis, taken from two further runs on that finer mesh, one without it and one with it and with the program's own choice of bands and screening cutoff, changes it by +0.22 eV. The numerical error is about ±0.25 eV, mostly from the basis. The basis's share of that error isn't measured for this crystal, but is taken as 40% of the correction, and at least 0.25 eV.", "The compact d levels of Cu converge very slowly with the basis in GW, so where they form a band edge, the gap rests on the DFT code's correction for that basis, and may be off by a few tenths of an eV.", "With the coupling, r²SCAN's least direct gap is 0.32 eV. Its bands are taken not to be inverted, since the states on the gap's two sides don't exchange their weights on the elements.", "As is usual, this G₀W₀ takes only the self-energy's diagonal, and linearises the quasiparticle equation. The weights Z are from the runs without the basis correction.", "The DFT code gives the quasiparticle levels and their correction for the basis, and our own scripts extrapolate them in k-points and interpolate them onto a denser mesh of k-points."]}, "run_times": {"this_property": ["G₀W₀@HSE06 quasiparticle energies with their ground state (8 atoms, 32 k-points, 516 bands, 100 eV screening cutoff): 48 s on 16 vCPUs (AMD EPYC).", "G₀W₀@HSE06 quasiparticle energies with their ground state (8 atoms, 4×4×4 k-mesh, 516 bands, 100 eV screening cutoff): 59 s on 60 vCPUs (AMD EPYC).", "r²SCAN+rVV10 single point with band energies, 2 runs (8 atoms, 120 k-points): 12 s (bands at 2 k-points) and 17 s (bands at 22 k-points) on 4 vCPUs.", "G₀W₀@HSE06 quasiparticle energies without the basis correction, with their ground state (8 atoms, 4×4×4 k-mesh, 516 bands, 100 eV screening cutoff): 5.1 min on 4 vCPUs (Intel Xeon).", "G₀W₀@HSE06 quasiparticle energies with the basis correction, with their ground state (8 atoms, 4×4×4 k-mesh, 324 bands, 100 eV screening cutoff): 4.1 min on 4 vCPUs (Intel Xeon).", "r²SCAN single point, 2 runs (8 atoms): 10 s (48 k-points) and 29 s (200 k-points) on 4 vCPUs (AMD EPYC).", "r²SCAN single point with band energies (8 atoms, 120 k-points, bands at 172 k-points): 16 s on 16 vCPUs (AMD EPYC).", "r²SCAN single point with band energies (8 atoms, 120 k-points, bands at 10 k-points): 18 s on 4 vCPUs (AMD EPYC).", "r²SCAN+SOC single point with band energies (8 atoms, 75 k-points, with a search for the band edges over many further k-points): 4 s on one H100 GPU.", "r²SCAN+SOC single point with band energies (8 atoms, 75 k-points, bands at 8 k-points): 16 s on 16 vCPUs (AMD EPYC).", "r²SCAN single point with band energies (8 atoms, 120 k-points, bands at 2 k-points): 8 s on 16 vCPUs (AMD EPYC).", "r²SCAN single point with band energies (8 atoms, 75 k-points, bands at 8 k-points): 12 s on 4 vCPUs (Intel Xeon 6975P-C).", "Together these used 2.1 vCPU-hours and 4 s of an H100."]}}